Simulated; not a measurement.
{"formula": "CsAg2InCl6", "space_group": "R3", "property": "refractive index and optical absorption", "method": {"name": "r²SCAN+rVV10 by independent particles, moved to HSE06's gap, without excitons, local fields, phonons or spin–orbit coupling", "program": "dft", "known_error": "In our tests on 54 crystals with direct gaps over 1.2 eV, it missed the refractive index measured below the gap by 3% on average, while Abbe numbers were about a quarter too high, and absorption near the edge was often only half the measured."}, "notes": ["The onsets share the error of HSE06's gap. In our tests on 80 compounds of Cu or Ag, HSE06 missed the measured gap by 0.35 eV on average, and was usually too narrow.", "Coordinates of k are in the reciprocal axes of the conventional cell.", "The remaining notes are on the crystal's structure and ground state.", "r²SCAN+rVV10 puts Cu's and Ag's filled d levels too high, so such a compound's gap is typically 1 to 2 eV too narrow, and can close."], "structure": {"cell": {"a": 6.921, "c": 19.296}, "sites": [["Cs", "3a", 0, 0, 0], ["Ag", "3a", 0, 0, 0.201], ["Ag", "3a", 0, 0, 0.7336], ["In", "3a", 0, 0, 0.5446], ["Cl", "9b", 0.0176, 0.3168, 0.4719], ["Cl", "9b", 0.135, 0.7924, 0.295]], "relaxed_in": "r²SCAN+rVV10", "starting_structure": "a calculated one from the Alexandria database"}, "values": {"refractive_index_at_long_wavelengths": 1.85, "electronic_permittivity": 3.44, "refractive_index_at_589_nm": 1.9, "refractive_index_at_589_nm_by_polarisation": {"across c": 1.89, "along c": 1.9}, "birefringence_at_long_wavelengths": 0.007, "birefringence_at_589_nm": 0.007, "abbe_number": 27, "onset_of_direct_absorption_at_1_per_μm_eV": 3.76, "onset_above_band_gap_eV": 0.69, "onset_of_direct_absorption_at_10_per_μm_eV": 4.56, "direct_absorption_at_589_nm_per_μm": 0, "efficiency_of_an_ideal_solar_cell_0.5_μm_thick_by_direct_absorption_percent": 0.8}, "ground_state": {"method": "r²SCAN+rVV10", "program": "dft", "energy_above_hull_meV_per_atom": 60, "magnetic_order": "none"}, "notes_on_the_results": {"notes": ["Every transition is moved up by 0.97 eV, which makes the least direct gap 3.15 eV, as in HSE06. The band gap in HSE06 is 3.07 eV, and without phonons nothing is absorbed between the two.", "The transition across r²SCAN+rVV10's least direct gap, at a point near k = (0, 0, 0.04), is weak: its Kane energy 2|p|²/m is 0.06 eV, as a mean over polarisations (0.09 across c and 0.00 along c). That is summed over the 2 transitions within about 0.03 eV of the lowest. The first transition at that point whose mean Kane energy is 1 eV or more lies 1.08 eV higher.", "Direct absorption that is under 1 per μm, but can still matter in a thick piece, begins at the least direct gap of 3.15 eV.", "Some polarisation reaches 1 per μm at 3.72 eV, and at 3.87 eV all of them do, a spread of 0.15 eV. By axis, it is first reached at 3.72 eV across c and 3.87 eV along c.", "Up to 10 eV, the mean ε₂, smoothed by 0.1 eV, has peaks of 0.94 at 4.6 eV, 4.0 at 8.2 eV and 4.3 at 9.6 eV.", "Sunlight (AM1.5G) offers 1.5 mA/cm² above the band gap of 3.07 eV, of which a film 500 nm thick on a mirror, with no reflection at its front, absorbs 0.3 by direct transitions. With only the radiative loss of a perfect absorber with that gap, a film's efficiency would be 0.8%."]}, "run_times": {"this_property": ["HSE06 single point with band energies (10 atoms, 50 k-points, bands at 3 k-points): 54 s on 16 vCPUs (Intel Xeon).", "r²SCAN+rVV10 single point with independent-particle optics (10 atoms, 4×4×4 k-mesh, 100 bands, k·p interpolation between the k-points): 46 s on 4 vCPUs (Intel Xeon).", "r²SCAN+rVV10 single point with independent-particle optics (10 atoms, 4×4×4 k-mesh, 1 k-point for the optics, 19 empty bands): 51 s on 4 vCPUs (Intel Xeon).", "Together these used 21 vCPU-minutes."]}}